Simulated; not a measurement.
{"material": "amorphous Si₇₆H₂₄ at 2.129 g/cm³", "nominal_atomic_percent": {"H": 24.0, "Si": 76.0}, "how_its_cells_were_made": "Learned potentials (NEPs) cooled 6 melts of about 118 atoms (starting temperature 1900 to 2200 K) at 4.6 to 290 K/ps, at the stated density. Of several coolings of each, the amorphous one of lowest energy was annealed by the learned potential PET-MAD. The amorphous ones were 6 from NEP89. VASP, in r²SCAN+rVV10 without spin, then relaxed each glass's atoms at 0 K. Springs hindered gas molecules from forming while it was hot. The density is an input. So fast a quench leaves far more dangling bonds than a real film has, and the composition may really crystallise or unmix.", "cell": "Number 4 of 6. One cell's values scatter about the glass's.", "atoms_in_the_cell": {"H": 28, "Si": 89}, "structure": {"method": "A learned potential's quench, last relaxed in r²SCAN+rVV10 by our DFT code.", "cubic_cell_side_angstrom": 12.539, "positions_angstrom": {"H": [[0.66, 4.43, 3.83], [8.7, 2.0, 7.57], [2.54, 0.17, 0.19], [3.83, 0.43, 8.65], [9.22, 2.67, 2.92], [0.7, 12.48, 9.1], [5.81, 4.93, 3.91], [9.64, 9.38, 0.42], [7.08, 4.09, 5.9], [11.12, 8.81, 10.97], [11.34, 0.43, 10.31], [2.08, 0.9, 3.18], [2.04, 1.15, 10.61], [5.01, 1.7, 1.61], [6.43, 9.6, 2.4], [11.29, 10.92, 1.47], [3.75, 11.56, 10.42], [10.26, 11.36, 11.78], [12.35, 3.45, 11.29], [0.39, 7.27, 10.82], [0.99, 11.48, 1.48], [0.19, 1.0, 1.64], [9.65, 4.02, 4.44], [10.49, 0.88, 12.22], [3.5, 2.44, 3.52], [12.2, 3.19, 2.48], [10.87, 0.98, 2.71], [5.68, 3.19, 7.15]], "Si": [[10.78, 12.17, 7.21], [10.25, 11.96, 10.42], [9.88, 3.49, 10.57], [0.24, 6.84, 8.01], [0.01, 4.92, 11.05], [6.33, 3.46, 11.57], [9.77, 4.91, 7.39], [7.04, 10.06, 11.06], [12.0, 1.55, 7.49], [3.04, 0.07, 6.15], [10.77, 1.04, 4.2], [5.21, 0.75, 9.13], [7.67, 7.09, 5.16], [2.78, 6.18, 5.27], [5.23, 1.23, 11.45], [8.14, 0.45, 10.12], [0.69, 10.75, 4.01], [3.39, 3.54, 2.51], [9.93, 9.96, 4.07], [6.94, 8.37, 1.73], [1.62, 1.96, 6.62], [7.4, 9.75, 8.7], [2.13, 3.17, 0.58], [12.16, 7.9, 1.33], [0.42, 4.67, 8.75], [2.41, 3.71, 7.99], [3.84, 3.66, 9.85], [3.51, 10.08, 10.42], [3.65, 9.15, 8.37], [7.15, 3.71, 1.19], [5.48, 0.12, 5.96], [4.95, 6.92, 11.74], [10.39, 5.77, 10.73], [3.04, 2.01, 11.32], [1.32, 10.19, 11.09], [1.6, 6.74, 1.79], [1.94, 5.08, 3.44], [11.68, 9.89, 2.47], [0.69, 7.17, 5.77], [6.31, 1.96, 4.65], [5.03, 9.23, 11.84], [5.75, 8.39, 7.77], [6.59, 5.74, 10.66], [8.73, 2.12, 1.64], [3.88, 10.09, 1.19], [1.8, 5.38, 12.42], [8.69, 0.61, 6.99], [3.62, 5.62, 7.36], [11.33, 11.53, 5.08], [7.79, 2.76, 9.91], [2.47, 7.15, 8.77], [0.69, 10.99, 8.99], [10.49, 6.79, 8.61], [10.76, 4.49, 5.33], [11.22, 6.67, 4.67], [11.05, 3.32, 8.59], [9.56, 8.86, 7.98], [5.7, 0.82, 2.63], [8.45, 0.9, 4.73], [3.21, 5.88, 10.64], [6.95, 12.23, 12.0], [12.15, 2.57, 5.36], [6.05, 10.75, 4.67], [3.66, 8.2, 4.57], [8.73, 5.43, 1.36], [8.11, 11.36, 3.69], [8.33, 7.07, 2.95], [8.35, 8.8, 12.47], [5.82, 8.55, 5.42], [5.93, 6.05, 8.23], [12.42, 8.43, 11.6], [4.51, 11.41, 2.99], [2.49, 12.2, 3.89], [10.97, 10.52, 8.76], [6.94, 12.01, 8.1], [7.69, 0.02, 1.69], [10.45, 2.32, 0.05], [3.44, 8.07, 2.25], [9.64, 8.25, 5.64], [10.55, 6.6, 2.39], [2.02, 11.34, 0.43], [12.52, 2.42, 1.25], [2.24, 10.59, 7.22], [1.69, 9.24, 5.41], [7.55, 5.28, 6.68], [8.56, 6.57, 11.84], [5.21, 6.77, 1.48], [5.45, 4.66, 2.49], [5.78, 2.93, 8.62]]}}, "density": {"method": "It's an input.", "g_per_cm3": 2.13}, "pressure": {"method": "The static pressure at that density, in r²SCAN+rVV10 by our DFT code.", "known_error": "It was within 1.5 GPa of VASP's in 19 films. It depends on the quench, and isn't a prediction of a deposited film's stress.", "gpa": 2.0}, "thermal_conductivity": {"method": "Calculated by the harmonic theory of Allen and Feldman, in r²SCAN+rVV10 without spin, by our plane-wave PAW DFT code. That relaxed the cell's atoms again at its volume, to 0.003 eV/Å, and found its force constants by perturbation theory, at 500 eV and the k-point (¼, ¼, ¼). They were interpolated to 4×4×4 wavevectors, with the long-ranged forces of the Born charges. A mode's diffusivity sums its couplings to the others by the heat flux, and we gave that sum's delta function a Gaussian's standard deviation of 1.2 meV, which is four spacings of the lower half of the modes. The modes have Bose–Einstein statistics, and the structure is frozen at every temperature. Anharmonicity, the long free paths of sound waves, any electrons' heat and a film's interfaces are left out.", "known_error": "It failed its check, and can read far too low. For 17 films of silicon nitride, silicon and carbon at room temperature, it gave a median 0.7 of the measured value, and 0.4 to 1.0 for eight in ten. It told them apart no better than one constant does. Hydrogenated silicon came out at a third of the measured value, and a bulk diamond-like carbon at under a tenth. Three carbon films read 0.8 to 1.5 at room temperature, and 0.4 to 0.9 at 100 K.", "cautions": ["Some of these results are doubtful; see the notes after them."], "at_300_k_w_per_m_k": 0.581, "along_x_y_and_z_at_300_k_w_per_m_k": [0.651, 0.513, 0.58], "by_temperature_w_per_m_k": {"100 K": 0.362, "150 K": 0.462, "200 K": 0.522, "250 K": 0.558, "300 K": 0.581, "400 K": 0.608, "500 K": 0.621, "600 K": 0.629}, "notes_on_the_results": {"cautions": ["In this cell, halving or doubling the Gaussian changes the value at 100 K by 14%."]}}, "dielectric_response": {"method": "Perturbation theory in r²SCAN+rVV10 by our DFT code, on a shifted 2×2×2 mesh, with the ions' part from the harmonic modes at Γ. One soft mode can dominate that part in a cell.", "known_error": "These weren't checked against measurements, and defect levels in a quenched cell's gap can inflate them. In 16 cells the electronic constant was a median 7% above that of a method in VASP, and the static one 11%.", "electronic_dielectric_constant": 12.8, "static_dielectric_constant": 14.1, "mean_born_charges_e": {"H": -0.64, "Si": 0.2}}, "run_times": ["r²SCAN+rVV10 relaxation, perturbation theory with a field and Allen–Feldman sums in our DFT code (117 atoms): 1,575 s on 16 vCPUs (AMD EPYC)."]}